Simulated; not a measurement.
{"formula": "NbGaSb", "space_group": "P4/nmm", "property": "orbital make-up of the electronic states", "method": {"name": "r²SCAN, with Löwdin's projections of the states", "program": "our DFT code", "known_error": "In our tests on 61 crystals, our DFT code and VASP agreed within 0.05 eV on a centre and 1 point on a share nine times in ten, but another choice of orbitals often changes a share by 10 to 60% of itself, and typically moves a centre by 0.1 eV, or by 0.3 for an early metal's d and 0.7 for a metal's p."}, "notes": ["Our DFT code projects the states on free atoms' orbitals, made orthogonal by Löwdin's method, and our own script averages over energy, so counts and shares are approximate.", "A shell's centre is the mean energy of the middle 80% of its filled states, over all its element's atoms, and its marks are the means around their 10% and 90% points. Its count includes its share of the bonds, so a formally empty shell has one too.", "Energies are from the Fermi level, and states are counted down to −17 eV. A shell may have gaps between its marks, so its centre is a mean and needn't be a level. Weight in a distant band can pull a mark far out, and the centre too.", "Densities of states are of both spins, and are converged to about 5%, except beside narrow peaks and in dips. Those at the Fermi level are averaged over about 0.1 eV, so beside a steep edge they take in its tail.", "The rest of the states lies in shells that aren't named, such as most elements' outer s, or in no orbital, as between the atoms. Most metals' empty p shells aren't projected on, so their neighbours' counts and shares take in part of that weight.", "These states are calculated without spin–orbit coupling, which would split Sb 5p."], "values": {"filled_shells": {"Nb 4d": {"electrons_per_atom": 4.4, "centre_eV": -1.95, "lower_mark_eV": -6.0, "upper_mark_eV": -0.5}, "Ga 4s": {"electrons_per_atom": 1.0, "centre_eV": -6.16, "lower_mark_eV": -9.1, "upper_mark_eV": -2.7}, "Ga 4p": {"electrons_per_atom": 2.1, "centre_eV": -2.87, "lower_mark_eV": null, "upper_mark_eV": -0.6}, "Sb 5s": {"electrons_per_atom": 1.5, "centre_eV": -9.47, "lower_mark_eV": -11.4, "upper_mark_eV": -5.4}, "Sb 5p": {"electrons_per_atom": 3.3, "centre_eV": -3.1, "lower_mark_eV": -6.2, "upper_mark_eV": -1.1}}, "states_at_the_fermi_level_per_eV_per_atom": 0.44, "mean_states_per_eV_per_atom_in_ranges_from_the_fermi_level": {"−1.5 to 0 eV": 0.79, "−0.3 to 0 eV": 0.45, "0 to 0.3 eV": 0.43, "0 to 1.5 eV": 0.3}, "shares_at_the_fermi_level_percent": {"Nb 4d": 66, "Ga 4p": 17, "Sb 5p": 12, "Ga 4s": 1, "Sb 5s": 1, "the rest": 3}, "states_at_the_fermi_level_per_eV_per_atom_of_its_element": {"Nb 4d": 0.86, "Ga 4s": 0.013, "Ga 4p": 0.22, "Sb 5s": 0.011, "Sb 5p": 0.16}}, "structure": {"origin_choice": 2, "cell": {"a": 3.717, "c": 8.379}, "sites": [["Nb", "2c", 0.25, 0.25, 0.2543], ["Ga", "2a", 0.75, 0.25, 0], ["Sb", "2c", 0.25, 0.25, 0.6182]], "relaxed_in": "r²SCAN", "starting_structure": "a calculated one from the Alexandria database"}, "ground_state": {"method": "r²SCAN", "program": "our DFT code", "energy_above_hull_meV_per_atom": 40, "magnetic_order": "none"}, "notes_on_the_results": {"notes": ["Part of Ga 4p lies far down, among the s bands, which pull its lower mark down to −8.0 eV, so that isn't given as a value.", "Within 1.5 eV of the Fermi level the density of states, per eV and atom and averaged over about 0.1 eV, is highest (1.31) at −0.95 eV. It stays above half of that from −2.38 to −0.48 eV, which reaches beyond those 1.5 eV. Within 1.5 eV of the Fermi level it is lowest (0.14) at +1.00 eV."]}, "run_times": {"this_property": ["Our DFT code, r²SCAN single point with density of states (6 atoms, 500 k-points, 2,592-point k-mesh for the density of states): 37 s on 4 vCPUs (AMD EPYC)."]}}